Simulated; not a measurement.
{"formula": "Sr2RhCu3Sn4", "space_group": "P-4m2", "property": "plasma frequency and Fermi velocity", "method": {"name": "r²SCAN", "program": "The DFT code and BoltzTraP2 26.3.1", "known_error": "In our tests on 28 metals, its plasma frequencies missed the measured ones by 13% in the median and were mostly too high, most of all in the magnets Fe and FeSn, at 1.7 and 2.6 times the measured."}, "notes": ["BoltzTraP2 interpolated the bands from 1507 irreducible k-points. The sums over the Fermi surface are at 300 K, without spin–orbit coupling. The plasma frequency is Drude's, unscreened. All electrons are taken to have one mean free path λ, which isn't calculated. Correlations that make electrons heavier are left out."], "values": {"plasma_frequency_eV": 4.8, "rms_fermi_velocity_1e5_m_per_s": 6.51, "resistivity_times_mean_free_path_1e-16_ohm_m2": 14.7, "lowest_plasma_frequency_eV": 2.17, "highest_plasma_frequency_eV": 5.67, "resistivity_times_mean_free_path_along_best_axis_1e-16_ohm_m2": 10.6, "resistivity_times_mean_free_path_along_worst_axis_1e-16_ohm_m2": 63.2}, "structure": {"cell": {"a": 4.541, "c": 10.772}, "sites": [["Sr", "2g", 0, 0.5, 0.2435], ["Rh", "1a", 0, 0, 0], ["Cu", "1b", 0.5, 0.5, 0], ["Cu", "2g", 0, 0.5, 0.6346], ["Sn", "1c", 0.5, 0.5, 0.5], ["Sn", "1d", 0, 0, 0.5], ["Sn", "2g", 0, 0.5, 0.8777]], "relaxed_in": "r²SCAN", "starting_structure": "a calculated one from the Alexandria database"}, "ground_state": {"method": "r²SCAN", "program": "dft", "energy_above_hull_meV_per_atom": 47, "magnetic_order": "none"}, "notes_on_the_results": {"notes": ["The plasma frequency is 5.67 eV in the ab plane and 2.17 along c, with a root mean square of 4.80. On their own k-mesh, these sums have 0.46 states per eV and atom at the Fermi level.", "The resistivity times λ is 10.6 × 10⁻¹⁶ Ω m² in the ab plane and 63.2 along c, with a harmonic mean of 14.7."]}, "run_times": {"this_property": ["r²SCAN single point with band energies (10 atoms, 196 k-points, bands at 42 k-points): 32 s on 4 vCPUs (AMD EPYC).", "r²SCAN single point with band energies, 9 runs (10 atoms, 196 k-points): from 16 s (bands at 105 k-points) to 43 s (bands at 320 k-points) on 16 vCPUs (AMD EPYC), summing to 5.0 min.", "BoltzTraP2, band interpolation and Boltzmann transport, 5 runs (10 atoms, 6 bands): from 6 s (42 irreducible k-points) to 23 s (1,507 irreducible k-points) on 4 vCPUs (AMD EPYC), summing to 54 s.", "Together these used 85 vCPU-minutes."]}}